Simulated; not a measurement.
{"formula": "BaMgZn2Al", "space_group": "I4mm", "property": "plasma frequency and Fermi velocity", "method": {"name": "r²SCAN", "program": "The DFT code and BoltzTraP2 26.3.1", "known_error": "In our tests on 28 metals, its plasma frequencies missed the measured ones by 13% in the median and were mostly too high, most of all in the magnets Fe and FeSn, at 1.7 and 2.6 times the measured."}, "notes": ["BoltzTraP2 interpolated the bands from 153 irreducible k-points. The sums over the Fermi surface are at 300 K, without spin–orbit coupling. The plasma frequency is Drude's, unscreened. All electrons are taken to have one mean free path λ, which isn't calculated. Correlations that make electrons heavier are left out."], "values": {"plasma_frequency_eV": 4.79, "rms_fermi_velocity_1e5_m_per_s": 6.12, "resistivity_times_mean_free_path_1e-16_ohm_m2": 14.3, "lowest_plasma_frequency_eV": 4.47, "highest_plasma_frequency_eV": 4.94, "resistivity_times_mean_free_path_along_best_axis_1e-16_ohm_m2": 13.0, "resistivity_times_mean_free_path_along_worst_axis_1e-16_ohm_m2": 18.1}, "structure": {"cell": {"a": 4.721, "c": 11.054}, "sites": [["Ba", "2a", 0, 0, 0], ["Mg", "2a", 0, 0, 0.3704], ["Zn", "4b", 0, 0.5, 0.2377], ["Al", "2a", 0, 0, 0.6362]], "relaxed_in": "r²SCAN", "starting_structure": "a calculated one from the Open Quantum Materials Database"}, "ground_state": {"method": "r²SCAN", "program": "dft", "energy_above_hull_meV_per_atom": 96, "magnetic_order": "none"}, "notes_on_the_results": {"notes": ["The plasma frequency is 4.94 eV in the ab plane and 4.47 along c, with a root mean square of 4.79. On their own k-mesh, these sums have 0.58 states per eV and atom at the Fermi level.", "The resistivity times λ is 13.0 × 10⁻¹⁶ Ω m² in the ab plane and 18.1 along c, with a harmonic mean of 14.3."]}, "run_times": {"this_property": ["r²SCAN single point with band energies, 3 runs (5 atoms, 400 k-points): from 21 s (bands at 66 k-points) to 43 s (bands at 320 k-points) on 4 vCPUs (Intel Xeon), summing to 90 s.", "BoltzTraP2, band interpolation and Boltzmann transport, 2 runs (5 atoms, 4 bands): 7 s (66 irreducible k-points) and 7 s (153 irreducible k-points) on 4 vCPUs (AMD EPYC).", "Together these used 6.9 vCPU-minutes."]}}